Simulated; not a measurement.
{"formula": "Al7BN8", "space_group": "Cm", "property": "surface energy and band edges", "of": {"face": "(0 1 0)", "terminations": ["N, with Al4N2 at 0.13 Å beneath it as cut", "Al3BN4, with N at 1.40 Å beneath it as cut"]}, "method": {"name": "r²SCAN on a slab, with HSE06 for the band edges that are marked so", "program": "dft", "known_error": "In our tests on ten faces, ionisation energies were on average 0.4 eV off in HSE06 and 0.8 in r²SCAN, and up to 1.1 and 1.7 too low (MgO), and seven faces' affinities 0.3 and 0.4 eV off on average, and up to 0.9 and 1.2; the surface energy is untested."}, "notes": ["The band edges are the crystal's own, and leave out the face's states in the gap, which either side may hold.", "The cut breaks 13.6 Al–N (1.84 to 1.93 Å) and 1.9 B–N (1.71 Å) bonds per nm², for the two new faces together.", "The slab's two sides differ, so its energy and stress are their means, and any pair of numbers is in the order of the terminations.", "The slab is bare and stoichiometric. A learned potential (PET-OMat) chose its cut and starting positions, from which r²SCAN relaxed it, with its middle held. A reconstruction may have been missed.", "The remaining notes are on the crystal's structure and ground state.", "The gap in r²SCAN is typically 20 to 30% too narrow, by our tests."], "structure": {"cell": {"a": 9.765, "b": 6.091, "c": 7.182, "beta": 132.7}, "sites": [["Al", "2a", 0, 0, 0], ["Al", "2a", 0.0951, 0, 0.6771], ["Al", "2a", 0.5158, 0, 0.004], ["Al", "4b", 0.2637, 0.2519, 0.5113], ["Al", "4b", 0.3422, 0.2446, 0.1726], ["B", "2a", 0.5887, 0, 0.6741], ["N", "2a", 0.3235, 0, 0.0039], ["N", "2a", 0.4203, 0, 0.6709], ["N", "2a", 0.7938, 0, 0.9766], ["N", "2a", 0.9055, 0, 0.6749], ["N", "4b", 0.0727, 0.2707, 0.5221], ["N", "4b", 0.1504, 0.2458, 0.1743]], "relaxed_in": "r²SCAN", "starting_structure": "an ordered model of a disordered alloy, made by putting other elements into a structure from the Materials Project or the Crystallography Open Database and relaxing it with the learned potential PET-OMat", "slab": {"atoms": 96, "thickness_A": 18.3, "surface_cell": {"a": 7.18, "b": 7.2, "gamma": 94.5}}}, "values": {"mean_surface_energy_J_per_m2": 2.16, "ionisation_energy_eV": [5.64, 6.24], "electron_affinity_eV": [1.3, 1.9], "ionisation_energy_hse06_eV": [6.14, 6.75], "electron_affinity_hse06_eV": [1.05, 1.67], "filled_surface_states_above_valence_top_eV": 0.24, "empty_surface_states_below_conduction_bottom_eV": 0.75, "mean_tensile_surface_stress_averaged_over_directions_N_per_m": -0.7, "outer_atoms_move_out_from_slab_middle_A": [{"N": -0.25}, {"Al": {"least": -0.22, "greatest": -0.1}, "B": -0.47, "N": {"least": -0.16, "greatest": 0.09}}]}, "ground_state": {"method": "r²SCAN", "program": "dft", "energy_above_hull_meV_per_atom": 136, "magnetic_order": "none"}, "run_times": {"this_property": ["The learned potential PET-OMat, first guess at the structure, which DFT may not use (16 atoms): 9 s on 4 vCPUs (Intel Xeon).", "The learned potential PET-OMat, screening and relaxations of candidate slabs, 3 runs (at most 128 atoms): from 2.0 min (1 face) to 12 min (14 faces) on 16 vCPUs, summing to 16 min.", "r²SCAN single point, 10 runs (cell with vacuum): from 9 s (48 atoms, 16 k-points) to 36 s (96 atoms, 12 k-points) on 16 vCPUs (AMD EPYC), summing to 3.2 min.", "r²SCAN single point, 5 runs: from 7 s (16 atoms, 80 k-points) to 27 s (16 atoms, 120 k-points) on 4 vCPUs, summing to 81 s.", "r²SCAN relaxation in a fixed cell, 6 runs (cell with vacuum): from 9 s (32 atoms, 9 k-points, 6 steps) to 38 s (96 atoms, 9 k-points, 6 steps) on 16 vCPUs (AMD EPYC), summing to 2.3 min.", "r²SCAN single point with band energies, 3 runs (cell with vacuum): from 23 s (48 atoms, 16 k-points, bands at 24 k-points) to 53 s (96 atoms, 12 k-points, bands at 17 k-points) on 16 vCPUs (AMD EPYC), summing to 2.1 min.", "r²SCAN single point with band energies, 2 runs (16 atoms, bands at 1 k-point): 6 s (45 k-points) and 7 s (32 k-points) on 4 vCPUs (AMD EPYC).", "HSE06 single point (16 atoms, 32 k-points): 7 s on 16 vCPUs (AMD EPYC).", "HSE06 single point, 3 runs (cell with vacuum): from 98 s (32 atoms, 9 k-points) to 5.6 min (64 atoms, 4 k-points) on 16 vCPUs (AMD EPYC), summing to 11 min.", "Together these used 9.3 vCPU-hours.", "These runs were for 3 cuts of its faces together."]}}